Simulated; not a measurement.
{"formula": "AlAs", "space_group": "F-43m", "property": "sound speeds, the Debye temperature, and rough estimates of the thermal conductivity", "method": {"name": "Christoffel's equation for sound, starting from the crystal as relaxed in revPBE+D3", "program": "dft", "run_in": "revPBE+D3", "by_quantity": ["Debye temperature, longitudinal speed of sound, transverse speed of sound: revPBE+D3, from the elastic constants"], "in_general": "The elastic constants, from strained cells in the ground state's own method, give the speeds and the Debye temperature. Cahill's model gives the conductivity of a glass, and Slack's formula a rough one for the crystal, with no scattering calculated and the anharmonicity guessed from Poisson's ratio. In our test on 51 measured crystals, with r²SCAN's elastic constants, Slack's was typically off by a factor of 2.6, either way. The ground state's own program gives the stresses. Our own scripts fit the elastic constants to them, and apply the published formulas."}, "structure": {"cell": {"a": 5.635}, "sites": [["Al", "4a", 0, 0, 0], ["As", "4c", 0.25, 0.25, 0.25]], "relaxed_in": "revPBE+D3", "starting_structure": "a measured one from the Crystallography Open Database"}, "values": {"longitudinal_sound_speed_of_a_polycrystal_in_km/s": 5.87, "shear_sound_speed_of_a_polycrystal_in_km/s": 3.28, "Debye_mean_of_the_sound_speeds_in_km/s": 3.61, "highest_sound_speed_in_any_direction_in_km/s": 6.26, "lowest_sound_speed_in_any_direction_in_km/s": 2.65, "acoustic_impedance_of_a_polycrystal_in_MRayl": 22.2, "Debye_temperature_from_the_elastic_constants_in_K": 382, "least_lattice_thermal_conductivity_at_300_K_by_Cahill's_model_in_W/(m_K)": 0.78, "lattice_thermal_conductivity_at_300_K_by_Slack's_formula_in_W/(m_K)": 20.2}, "notes_on_the_results": {"notes": ["Sound, from the elastic constants by the DFT code's revPBE+D3: in a polycrystal 5.87 km/s lengthwise and 3.28 in shear, from a bulk modulus of 76.1 GPa, a shear modulus of 40.6 GPa and a density of 3.78 g/cm³. Its acoustic impedance is 22.2 MRayl.", "The three waves' speeds in km/s are 5.43, 3.78 and 3.78 along a. Over all directions they range from 2.65 to 6.26.", "Debye temperature: 382 K, from a mean speed of 3.61 km/s, which is over the single crystal's directions and weights the slowest waves most.", "Cahill's model gives 0.78 W/(m K) at 300 K for the conductivity that its lattice would have as a glass, which is roughly the least that it could have.", "Slack's formula gives 20 W/(m K) at 300 K, for 2 atoms in the primitive cell and a Grüneisen parameter of 1.62, which is only guessed from Poisson's ratio, 0.27. No scattering of phonons was calculated."]}, "run_times": {"this_calculation": ["revPBE+D3 relaxation in a fixed cell for the elastic constants, 2 runs (2 atoms, 432 k-points, 3 steps): 3 to 4 s each on 4 vCPUs (Intel Xeon)."]}}